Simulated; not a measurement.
{"series": "Ions by the loss of SH from Y(SH)ₙ, in the gas", "what_changes": "the number of SH ligands, n", "about": "These values are gathered from the members' own records, and the series may have further members that aren't given here. A pair of members is compared in the methods that have both. The methods disagree on it if two put it in opposite orders, each by more than any stated margin, and it's otherwise too close to tell if one is within that margin. Signs are counted likewise. A percentage is null where the mean size is within the margin. Agreement between methods doesn't show that they're right.", "quantities": [{"quantity": "the threshold at 0 K of dissociative attachment, with the electron on what is lost, in eV", "methods_and_checks": ["A threshold is the least energy that an electron has to bring for the parts at rest, with no barrier or resonance calculated, and a negative one means that the step gives out energy. Single points in PySCF, in a triple-zeta basis with diffuse functions (quadruple zeta for CCSD(T)), on ωB97X-D3(BJ) structures, with a shared spin–orbit shift and, unless the value is vertical, zero-point energy. A member may never have been made. Each ion has the lowest form that any start reached. Other isomers weren't searched for, and may lie lower. Thresholds of attachment aren't checked against measurements."], "members": [{"member": "e⁻ + Y(SH) → Y + SH⁻", "note": "One determinant may give only part of the spin–orbit lowering of the free Y, so thresholds that produce it may be too high.", "ωB97M-V": 1.58, "PBE0-D3(BJ)": 1.61, "r²SCAN-D4": 1.41, "B2GP-PLYP-D3(BJ)": 1.79, "CCSD(T)": 1.69}, {"member": "e⁻ + Y(SH)2 → Y(SH) + SH⁻", "ωB97M-V": 1.26, "PBE0-D3(BJ)": 1.59, "r²SCAN-D4": 1.74, "B2GP-PLYP-D3(BJ)": 1.46, "CCSD(T)": 1.23}, {"member": "e⁻ + Y(SH)3 → Y(SH)2 + SH⁻", "ωB97M-V": 1.87, "PBE0-D3(BJ)": 1.85, "r²SCAN-D4": 1.9, "B2GP-PLYP-D3(BJ)": 1.85, "CCSD(T)": 1.85}], "agreement": {"margin": 0.05, "all methods": {"on_each_member's_sign": {"agree": 3, "disagree": 0}, "on_each_pair's_order": {"agree": 2, "disagree": 1}}, "PBE0-D3(BJ) against ωB97M-V": {"on_each_member's_sign": {"agree": 3, "disagree": 0}, "on_each_pair's_order": {"agree": 2, "disagree": 0, "too_close_to_tell": 1}, "mean_difference": 0.113, "mean_absolute_difference_as_percent_of_the_mean_size": 8.1, "mean_absolute_difference_in_changes_between_members_as_percent_of_their_mean_size": 57.4}, "r²SCAN-D4 against ωB97M-V": {"on_each_member's_sign": {"agree": 3, "disagree": 0}, "on_each_pair's_order": {"agree": 2, "disagree": 1}, "mean_difference": 0.113, "mean_absolute_difference_as_percent_of_the_mean_size": 14.4, "mean_absolute_difference_in_changes_between_members_as_percent_of_their_mean_size": 106.6}, "B2GP-PLYP-D3(BJ) against ωB97M-V": {"on_each_member's_sign": {"agree": 3, "disagree": 0}, "on_each_pair's_order": {"agree": 3, "disagree": 0}, "mean_difference": 0.13, "mean_absolute_difference_as_percent_of_the_mean_size": 9.1, "mean_absolute_difference_in_changes_between_members_as_percent_of_their_mean_size": 37.7}, "CCSD(T) against ωB97M-V": {"on_each_member's_sign": {"agree": 3, "disagree": 0}, "on_each_pair's_order": {"agree": 3, "disagree": 0}, "mean_difference": 0.02, "mean_absolute_difference_as_percent_of_the_mean_size": 3.4, "mean_absolute_difference_in_changes_between_members_as_percent_of_their_mean_size": 23.0}}}, {"quantity": "the threshold at 0 K of dissociative ionisation, in eV", "methods_and_checks": ["A threshold is the least energy that an electron has to bring for the parts at rest, with no barrier or resonance calculated, and a negative one means that the step gives out energy. Single points in PySCF, in a triple-zeta basis with diffuse functions (quadruple zeta for CCSD(T)), on ωB97X-D3(BJ) structures, with a shared spin–orbit shift and, unless the value is vertical, zero-point energy. A member may never have been made. Each ion has the lowest form that any start reached. Other isomers weren't searched for, and may lie lower. The check that follows covers only the members that are marked as within it. On 16 measured thresholds of dissociative ionisation (of halomethanes, three hydrides and three carbonyls), ωB97M-V is off by a mean of 0.25 eV (2.1%), which passes the limit of 3% that was set beforehand, as do its trends."], "members": [{"member": "e⁻ + Y(SH) → Y⁺ + SH + 2 e⁻", "note": "The methods disagree on the spin of Y⁺: the triplet is lower in PBE0-D3(BJ) and r²SCAN-D4, by up to 0.10 eV. The relaxed Y⁺ is taken as the singlet in every method. In ωB97M-V, Y⁺ is a mixture of spins (⟨S²⟩ is 0.51, against 0.00 for a pure singlet), and no energy is corrected for that.", "ωB97M-V": 10.02, "PBE0-D3(BJ)": 10.05, "r²SCAN-D4": 9.78, "B2GP-PLYP-D3(BJ)": 10.1, "CCSD(T)": 10.05}, {"member": "e⁻ + Y(SH)2 → Y(SH)⁺ + SH + 2 e⁻", "ωB97M-V": 9.91, "PBE0-D3(BJ)": 9.94, "r²SCAN-D4": 9.85, "B2GP-PLYP-D3(BJ)": 9.96, "CCSD(T)": 9.97}, {"member": "e⁻ + Y(SH)3 → Y(SH)2⁺ + SH + 2 e⁻", "ωB97M-V": 10.32, "PBE0-D3(BJ)": 10.2, "r²SCAN-D4": 10.18, "B2GP-PLYP-D3(BJ)": 10.24, "CCSD(T)": 10.37}], "agreement": {"margin": 0.05, "all methods": {"on_each_member's_sign": {"agree": 3, "disagree": 0}, "on_each_pair's_order": {"agree": 2, "disagree": 1}}, "PBE0-D3(BJ) against ωB97M-V": {"on_each_member's_sign": {"agree": 3, "disagree": 0}, "on_each_pair's_order": {"agree": 3, "disagree": 0}, "mean_difference": -0.02, "mean_absolute_difference_as_percent_of_the_mean_size": 0.6, "mean_absolute_difference_in_changes_between_members_as_percent_of_their_mean_size": 36.6}, "r²SCAN-D4 against ωB97M-V": {"on_each_member's_sign": {"agree": 3, "disagree": 0}, "on_each_pair's_order": {"agree": 2, "disagree": 1}, "mean_difference": -0.147, "mean_absolute_difference_as_percent_of_the_mean_size": 1.5, "mean_absolute_difference_in_changes_between_members_as_percent_of_their_mean_size": 43.9}, "B2GP-PLYP-D3(BJ) against ωB97M-V": {"on_each_member's_sign": {"agree": 3, "disagree": 0}, "on_each_pair's_order": {"agree": 3, "disagree": 0}, "mean_difference": 0.0167, "mean_absolute_difference_as_percent_of_the_mean_size": 0.7, "mean_absolute_difference_in_changes_between_members_as_percent_of_their_mean_size": 39.0}, "CCSD(T) against ωB97M-V": {"on_each_member's_sign": {"agree": 3, "disagree": 0}, "on_each_pair's_order": {"agree": 3, "disagree": 0}, "mean_difference": 0.0467, "mean_absolute_difference_as_percent_of_the_mean_size": 0.5, "mean_absolute_difference_in_changes_between_members_as_percent_of_their_mean_size": 7.3}}}, {"quantity": "the threshold at 0 K of dissociative attachment, with the electron on what remains, in eV", "methods_and_checks": ["A threshold is the least energy that an electron has to bring for the parts at rest, with no barrier or resonance calculated, and a negative one means that the step gives out energy. Single points in PySCF, in a triple-zeta basis with diffuse functions (quadruple zeta for CCSD(T)), on ωB97X-D3(BJ) structures, with a shared spin–orbit shift and, unless the value is vertical, zero-point energy. A member may never have been made. Each ion has the lowest form that any start reached. Other isomers weren't searched for, and may lie lower. Thresholds of attachment aren't checked against measurements."], "members": [{"member": "e⁻ + Y(SH)2 → Y(SH)⁻ + SH", "note": "In the reference determinant of B2GP-PLYP-D3(BJ), Y(SH)⁻ is a mixture of spins (⟨S²⟩ is 1.08, against 0.75 for a pure doublet), which makes B2GP-PLYP-D3(BJ) less sure.", "ωB97M-V": 3.04, "PBE0-D3(BJ)": 3.04, "r²SCAN-D4": 2.97, "B2GP-PLYP-D3(BJ)": 3.23, "CCSD(T)": 2.93}, {"member": "e⁻ + Y(SH)3 → Y(SH)2⁻ + SH", "ωB97M-V": 2.6, "PBE0-D3(BJ)": 2.68, "r²SCAN-D4": 2.86, "B2GP-PLYP-D3(BJ)": 2.55, "CCSD(T)": 2.47}], "agreement": {"margin": 0.05, "all methods": {"on_each_member's_sign": {"agree": 2, "disagree": 0}, "on_each_pair's_order": {"agree": 1, "disagree": 0}}, "PBE0-D3(BJ) against ωB97M-V": {"on_each_member's_sign": {"agree": 2, "disagree": 0}, "on_each_pair's_order": {"agree": 1, "disagree": 0}, "mean_difference": 0.04, "mean_absolute_difference_as_percent_of_the_mean_size": 1.4, "mean_absolute_difference_in_changes_between_members_as_percent_of_their_mean_size": 18.2}, "r²SCAN-D4 against ωB97M-V": {"on_each_member's_sign": {"agree": 2, "disagree": 0}, "on_each_pair's_order": {"agree": 1, "disagree": 0}, "mean_difference": 0.095, "mean_absolute_difference_as_percent_of_the_mean_size": 5.9, "mean_absolute_difference_in_changes_between_members_as_percent_of_their_mean_size": 75.0}, "B2GP-PLYP-D3(BJ) against ωB97M-V": {"on_each_member's_sign": {"agree": 2, "disagree": 0}, "on_each_pair's_order": {"agree": 1, "disagree": 0}, "mean_difference": 0.07, "mean_absolute_difference_as_percent_of_the_mean_size": 4.3, "mean_absolute_difference_in_changes_between_members_as_percent_of_their_mean_size": 54.5}, "CCSD(T) against ωB97M-V": {"on_each_member's_sign": {"agree": 2, "disagree": 0}, "on_each_pair's_order": {"agree": 1, "disagree": 0}, "mean_difference": -0.12, "mean_absolute_difference_as_percent_of_the_mean_size": 4.3, "mean_absolute_difference_in_changes_between_members_as_percent_of_their_mean_size": 4.5}}}]}